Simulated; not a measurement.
{"reaction": "AlEt3(NCMe) → AlEt3 + MeCN", "what": "Loss of NCMe from (acetonitrile)triethylaluminium as a neutral molecule, in the gas", "ligands": {"Et": "ethyl", "NCMe": "acetonitrile"}, "about": "Each species is calculated as one uncharged molecule in vacuum, in its lowest form found, whatever its form in a real solid, liquid or vapour. Molecules are chosen to fill series, and some have never been made.", "series": ["Loss of L from AlEt3L as a neutral molecule, in the gas", "Loss of NCMe from Al(NCMe)Z3 as a neutral molecule, in the gas"], "method": {"program": "The DFT code, in Gaussian basis sets, with all electrons and scalar relativity (X2C).", "structures": "Shapes, conformers and spins were searched with the learned potential OrbMol-v2. The lowest few of each spin were then relaxed in PBE0-D3(BJ), which also gave the harmonic vibrations. That used x2c-TZVPPall on C and H, and the energies' basis on other atoms.", "energies": "Single points on those structures, each with a search for lower electronic states, in x2c-TZVPPall (quadruple zeta from K on) with added diffuse functions, and with no counterpoise correction. Open shells are unrestricted, and so is a singlet where that lowers it. Each species has the spin that is lowest in ωB97M-V, which is the main method. ωB97M(2) is a double hybrid.", "CCSD(T)": "On restricted Hartree–Fock orbitals, in x2c-TZVPPall, plus MP2's change on going to x2c-QZVPPall with added diffuse functions. Hf to Hg instead have cc-pwCVTZ-PP and cc-pwCVQZ-PP, with core potentials. The valence is correlated, with any shells just under it, and the rest is frozen. It isn't extrapolated to a complete basis.", "thermal_terms": "An ideal gas at 1 bar, of rigid rotors with PBE0-D3(BJ)'s unscaled harmonic vibrations. The entropy of modes under about 100 cm⁻¹ is damped by Grimme's formula. Only one conformer counts, so entropies and free energies of floppy molecules are rough. All the methods share these terms, and the spin–orbit shift.", "charges_and_bond_orders": "Intrinsic charges and spin populations come from the DFT code's own form of intrinsic atomic orbitals, and bond orders are Wiberg–Mayer indices in similar orbitals.", "spin_orbit_coupling": "Only degenerate radicals' first-order lowering is counted, from their PBE0 orbitals, or for a free atom from the DFT code's built-in PBE atom."}, "check_against_measurements": "On 25 measured binding enthalpies of neutral ligands (mostly CO on transition metals, and amines and ethers on group 13), ωB97M-V is off by a mean of 13 kJ/mol (12%), and misses the marks that were set beforehand. Its changes between like molecules are 52% off, and 23 of the 27 clear ones have the right sign. The other methods' mean errors are PBE0-D3(BJ) 14% (a miss), r²SCAN-D4 17% (a miss), ωB97M(2) 27% (a miss), CCSD(T) 9.9% on 18. CCSD(T)'s leaves out 2 cases with a free Cu atom or opposed spins, withheld by a rule made after this check showed that such values can be far off.", "check_of_the_search": "Of 139 random reactions that were searched again, with 2.5 times the effort and other random starts, 0 of 263 species and 2 of 32 saddles came out over 4 kJ/mol lower. The largest fall in a barrier was 41 kJ/mol (13%). The reaction enthalpies moved by a mean of 0.1 kJ/mol (0.04%). That leaves out 1 whose repeat hadn't ended.", "products_less_reactants": {"enthalpy_at_298_K_kJ_per_mol": {"ωB97M-V": 73.0, "PBE0-D3(BJ)": 76.2, "r²SCAN-D4": 80.0, "ωB97M(2)": 73.1, "CCSD(T)": 74.3}, "agreement": "The 5 values agree on its sign. They span 7 kJ/mol, or 10% of ωB97M-V's.", "its_parts_kJ_per_mol": {"ωB97M-V electronic energy": 78.6, "spin–orbit shift": 0.0, "PBE0-D3(BJ) zero-point energy": -5.0, "heating to 298 K": -0.6}, "PBE0-D3(BJ)_entropy_at_298_K_J_per_mol_K": 142, "ωB97M-V_Gibbs_energy_at_1_bar_kJ_per_mol": {"298 K": 31, "500 K": 0, "700 K": -31}, "D3(BJ)_dispersion's_part_of_PBE0's_value_kJ_per_mol": 12.4}, "the_broken_bond_in_PBE0-D3(BJ)": {"ligand": "NCMe", "distances_Å": {"Al–N": 2.051}, "bond_order": 0.43, "relaxed_force_constant_N_per_m": 80, "ligand's_intrinsic_charge_e": 0.23, "ligand's_Bader_charge_e": -0.01, "electronic_energy_to_part_the_unrelaxed_fragments_kJ_per_mol": 100, "their_relaxation_afterwards_kJ_per_mol": {"the rest": -18, "the ligand": 0}}, "ceilings_on_the_rate": {"method": "A rough ceiling, as no path was searched: the equilibrium constant, times the rate at which the two products would rejoin if every collision of hard spheres 5 Å across did so, and at most kT/h. A barrier to rejoining, a change of spin or the need to line up makes the real rate lower, perhaps by powers of ten. It's the forward rate alone, in the high-pressure limit, so a small molecule at a reactor's pressure can be far slower, and a surface far faster. The rates aren't checked against measurements, and an error of 10 kJ/mol changes one 8-fold at 300 °C. The methods share their entropies, whose error can be tenfold too, and isn't in the spread.", "200 °C": {"log10_of_the_rate_per_s": {"ωB97M-V": 9.4, "PBE0-D3(BJ)": 9.1, "r²SCAN-D4": 8.7, "ωB97M(2)": 9.4, "CCSD(T)": 9.3}, "spread_across_methods_in_powers_of_ten": 0.8, "in_ωB97M-V": {"set_by": "the products' parting", "ΔH_kJ_per_mol": 71, "log10_of_the_prefactor_of_exp(−ΔH/RT)_per_s": 17.2}}, "300 °C": {"log10_of_the_rate_per_s": {"ωB97M-V": 10.8, "PBE0-D3(BJ)": 10.6, "r²SCAN-D4": 10.2, "ωB97M(2)": 10.8, "CCSD(T)": 10.7}, "spread_across_methods_in_powers_of_ten": 0.6, "in_ωB97M-V": {"set_by": "the products' parting", "ΔH_kJ_per_mol": 69, "log10_of_the_prefactor_of_exp(−ΔH/RT)_per_s": 17.1}}, "400 °C": {"log10_of_the_rate_per_s": {"ωB97M-V": 11.8, "PBE0-D3(BJ)": 11.6, "r²SCAN-D4": 11.3, "ωB97M(2)": 11.8, "CCSD(T)": 11.7}, "spread_across_methods_in_powers_of_ten": 0.5, "in_ωB97M-V": {"set_by": "the products' parting", "ΔH_kJ_per_mol": 67, "log10_of_the_prefactor_of_exp(−ΔH/RT)_per_s": 17.1}}}, "species": [{"species": "AlEt3(NCMe)", "name": "(acetonitrile)triethylaluminium", "formula": "C8H18AlN", "spin": "singlet", "starts_relaxed": {"by the learned potential": 56, "by DFT, until clearly higher": 3}, "in_PBE0-D3(BJ)": {"bonds_to_the_centre": [{"ligand": "Et", "count": 3, "distances_Å": {"Al–C": 1.985}, "bond_order": 0.77, "relaxed_force_constant_N_per_m": 203, "ligand's_intrinsic_charge_e": -0.41}, {"ligand": "NCMe", "count": 1, "distances_Å": {"Al–N": 2.051}, "bond_order": 0.43, "relaxed_force_constant_N_per_m": 80, "ligand's_intrinsic_charge_e": 0.23}], "angles_degrees": {"C–Al–C": [117, 118], "C–Al–N": [99]}, "centre's_charge_e": {"intrinsic": 1.01, "Bader": 2.34}, "dipole_moment_D": 7.4, "highest_filled_level_eV": -6.06, "orbital_gap_eV": 5.23, "zero_point_energy_kJ_per_mol": 630.8, "entropy_at_298_K_J_per_mol_K": 538, "strongest_harmonic_infrared_bands_[cm⁻¹,km/mol]": [[635, 108], [646, 194], [3010, 286], [3065, 193], [3090, 145]], "atoms_Å": "Al 0.000 0.000 0.000; C 1.359 1.606 -2.105; C 0.144 1.591 -1.178; H 2.297 1.578 -1.542; H 1.402 2.494 -2.745; H 1.369 0.735 -2.765; H 0.134 2.501 -0.565; H -0.772 1.651 -1.780; C 0.547 -2.920 0.192; C 0.383 -1.773 -0.806; H -0.349 -3.046 0.806; H 0.745 -3.884 -0.289; H 1.374 -2.737 0.885; H 1.277 -1.700 -1.438; H -0.433 -2.011 -1.501; C -1.360 1.383 2.258; C -1.322 0.069 1.479; H -0.396 1.601 2.730; H -2.111 1.390 3.055; H -1.581 2.230 1.602; H -1.142 -0.766 2.168; H -2.315 -0.129 1.054; C 3.910 0.554 2.429; C 2.691 0.379 1.680; N 1.724 0.242 1.084; H 4.584 1.215 1.884; H 3.684 0.993 3.401; H 4.393 -0.413 2.575"}}, {"species": "AlEt3", "name": "triethylaluminium", "formula": "C6H15Al", "spin": "singlet", "starts_relaxed": {"by the learned potential": 32, "by DFT, until clearly higher": 3}, "in_PBE0-D3(BJ)": {"bonds_to_the_centre": [{"ligand": "Et", "count": 3, "distances_Å": {"Al–C": 1.967}, "bond_order": 0.82, "relaxed_force_constant_N_per_m": 216, "ligand's_intrinsic_charge_e": -0.37}], "angles_degrees": {"C–Al–C": [120]}, "centre's_charge_e": {"intrinsic": 1.12, "Bader": 2.27}, "dipole_moment_D": 0.02, "highest_filled_level_eV": -6.91, "orbital_gap_eV": 6.44, "zero_point_energy_kJ_per_mol": 506.6, "entropy_at_298_K_J_per_mol_K": 437, "strongest_harmonic_infrared_bands_[cm⁻¹,km/mol]": [[652, 193], [3007, 70], [3030, 155], [3090, 109], [3102, 104]], "atoms_Å": "Al 0.000 0.000 0.000; C 2.726 -1.173 0.277; C 1.542 -1.016 -0.677; H 3.141 -0.205 0.565; H 2.434 -1.675 1.203; H 3.542 -1.755 -0.160; H 1.177 -2.004 -0.990; H 1.870 -0.548 -1.614; C -1.163 1.589 2.236; C 0.007 0.689 1.842; H -1.109 1.916 3.279; H -2.123 1.083 2.108; H -1.203 2.491 1.620; H 0.057 -0.178 2.516; H 0.959 1.208 2.010; C -1.438 -0.164 -2.606; C -1.563 0.302 -1.155; H -1.220 -1.233 -2.669; H -2.350 0.013 -3.183; H -0.625 0.350 -3.125; H -2.421 -0.189 -0.676; H -1.816 1.369 -1.119"}}, {"species": "MeCN", "name": "acetonitrile", "formula": "C2H3N", "smiles": "CC#N", "spin": "singlet"}], "run_times": ["search over shapes, conformers and spins, with the learned potential OrbMol-v2, 3 runs (6 to 28 atoms): 12 to 293 s each on 4 vCPUs (AMD EPYC).", "PBE0-D3(BJ) relaxations and vibrations, in the DFT code (28 atoms): 214 s on 16 vCPUs (AMD EPYC).", "single points in four functionals, with PBE0's charges and bond orders, in the DFT code (28 atoms): 105 s on 16 vCPUs (AMD EPYC).", "PBE0-D3(BJ) relaxations and vibrations, in the DFT code (22 atoms): 84 s on 8 vCPUs (AMD EPYC).", "single points in four functionals, with PBE0's charges and bond orders, in the DFT code (22 atoms): 69 s on 8 vCPUs (AMD EPYC).", "PBE0-D3(BJ) relaxations and vibrations, in the DFT code (6 atoms): 22 s on 4 vCPUs (AMD EPYC).", "single points in four functionals, with PBE0's charges and bond orders, in the DFT code (6 atoms): 14 s on 4 vCPUs (AMD EPYC).", "CCSD(T) in a triple-zeta basis, and MP2 in a quadruple-zeta one, in the DFT code (28 atoms): 32 s on one H200.", "CCSD(T) in a triple-zeta basis, and MP2 in a quadruple-zeta one, in the DFT code (22 atoms): 281 s on 16 vCPUs (AMD EPYC).", "CCSD(T) in a triple-zeta basis, and MP2 in a quadruple-zeta one, in the DFT code (6 atoms): 6 s on 4 vCPUs (AMD EPYC).", "PBE0-D3(BJ) single points of the two unrelaxed fragments, in the DFT code (22 atoms): 9 s on 8 vCPUs (AMD EPYC)."]}